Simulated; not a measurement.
{"formula": "CuI", "space_group": "F-43m", "property": "the optical frequencies, with the atoms that move in each", "method": {"name": "lattice dynamics at Γ, starting from the crystal as relaxed in HSEsol", "program": "our DFT code", "run_in": "HSEsol", "as_run": ["Our DFT code calculated the vibrations at Γ by perturbation theory in HSEsol, for the relaxed crystal."], "in_general": "The harmonic frequencies at the zone centre of the primitive cell are calculated in the ground state's own method and magnetic order, for a metal or an insulator. They leave out the longitudinal shift, anharmonicity and the rest of the zone, so they can't show that a crystal is stable. Against 15 or more crystals' measurements, r²SCAN's and HSE06's highest frequency was typically 2 or 3% off, more if soft. Our DFT code gives the force constants, or VASP the forces on displaced atoms, from which our own scripts take them. The scripts impose the crystal's symmetry and the acoustic sum rule, and find the modes."}, "notes": ["Our DFT code calculated the vibrations at Γ by perturbation theory in HSEsol, for the relaxed crystal."], "values": {"lowest_optical_vibration_at_Γ_in_cm⁻¹": 137, "highest_vibration_at_Γ_without_the_longitudinal_shift_in_cm⁻¹": 137}, "structure": {"cell": {"a": 5.992}, "sites": [["Cu", "4a", 0, 0, 0], ["I", "4c", 0.25, 0.25, 0.25]], "relaxed_in": "HSEsol", "starting_structure": "a measured one from the Crystallography Open Database"}, "notes_on_the_results": {"notes": ["Optical vibrations at Γ in cm⁻¹: 137 (×3). Its kinetic energy is 67% Cu and 33% I. In a polar crystal these are the transverse frequencies.", "Each element's frequency in cm⁻¹, if one of its atoms moved in every primitive cell, all in step, with the other atoms held, as a root mean square over sites and directions: Cu 112 and I 79. The root mean square of all the frequencies at Γ, with the three acoustic ones as zero, is 97 cm⁻¹."]}, "run_times": {"this_calculation": ["Our DFT code, HSEsol DFPT Γ-point phonons with their ground state (2 atoms, 7×7×7 k-mesh): 49 s on 16 vCPUs (Intel Xeon)."]}}